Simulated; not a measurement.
{"formula": "CuBeGaSe3", "space_group": "Cm", "property": "surface energy and band edges", "of": {"face": "(2 0 -1)", "terminations": ["Cu, with Se at 0.29 Å beneath it as cut", "Se, with Be at 0.42 Å beneath it as cut"]}, "method": {"name": "r²SCAN on a slab", "program": "dft"}, "notes": ["The cut breaks 8.2 Cu–Se (2.39 Å) and 4.1 Be–Se (2.27 Å) bonds per nm², for the two new faces together.", "The slab's two sides differ, so its energy and stress are their means, and any pair of numbers is in the order of the terminations.", "The slab is bare and stoichiometric. A learned potential (PET-OMat) chose its cut.", "The remaining notes are on the crystal's structure and ground state.", "r²SCAN puts Cu's and Ag's filled d levels too high, so such a compound's gap is typically 0.6 to 1.1 eV too narrow, and can close."], "caution": "Some of these results are doubtful; see the notes after them.", "values": {"mean_surface_energy_J_per_m2": null, "ionisation_energy_eV": null, "electron_affinity_eV": null}, "structure": {"cell": {"a": 12.736, "b": 3.841, "c": 5.482, "beta": 115.42}, "sites": [["Cu", "2a", 0, 0, 0], ["Be", "2a", 0.3395, 0, 0.3417], ["Ga", "2a", 0.6694, 0, 0.6829], ["Se", "2a", 0.1771, 0, 0.4139], ["Se", "2a", 0.4933, 0, 0.7338], ["Se", "2a", 0.8373, 0, 0.1153]], "relaxed_in": "r²SCAN", "starting_structure": "a calculated one, made by putting other elements into a structure from the Materials Project or the Crystallography Open Database and relaxing it with the learned potential PET-OMat", "slab": {"atoms": 30, "thickness_A": 24.7, "surface_cell": {"a": 3.84, "b": 6.66, "gamma": 73.2}}}, "ground_state": {"method": "r²SCAN", "program": "dft", "energy_above_hull_meV_per_atom": 27, "magnetic_order": "none"}, "notes_on_the_results": {"notes": ["As cut, the slab has an electric field inside, from a polar cut or from charge that passes between its sides, and it wasn't relaxed. Another termination of this face needn't have one. Such a field tilts a slab's levels, and makes its energy depend on its thickness. So its figures are unreliable, and none is given as a value."], "on_the_method": {"known_error": "None applies, since it gives no value."}}, "run_times": {"this_property": ["The learned potential PET-OMat, first guess at the structure, which DFT may not use (6 atoms): 12 s on 4 vCPUs (AMD EPYC).", "The learned potential PET-OMat, screening and relaxations of candidate slabs, 5 runs (at most 128 atoms): from 26 s (1 face) to 3.9 min (15 faces) on 16 vCPUs, summing to 6.4 min.", "r²SCAN relaxation in a fixed cell, 4 runs (6 k-points, cell with vacuum): from 27 s (36 atoms, 5 steps) to 69 s (54 atoms, 6 steps) on 16 vCPUs (AMD EPYC), summing to 3.1 min.", "r²SCAN single point, 11 runs: from 11 s (6 atoms, 104 k-points) to 65 s (36 atoms, 8 k-points, cell with vacuum) on 4 vCPUs (AMD EPYC), summing to 5.5 min.", "r²SCAN single point, 18 runs: from 29 s (30 atoms, 36 k-points, cell with vacuum) to 5.1 min (60 atoms, 72 k-points, cell with vacuum) on 16 vCPUs (AMD EPYC), summing to 29 min.", "r²SCAN single point with band energies, 2 runs (54 atoms, cell with vacuum): 97 s (12 k-points, bands at 17 k-points) and 2.8 min (8 k-points, bands at 22 k-points) on 16 vCPUs (AMD EPYC).", "r²SCAN single point with band energies, 2 runs (6 atoms, bands at 1 k-point): 12 s (72 k-points) and 13 s (135 k-points) on 4 vCPUs (AMD EPYC).", "HSE06 single point with band energies (6 atoms, 135 k-points, bands at 4 k-points): 23 s on 16 vCPUs (AMD EPYC).", "HSE06 single point, 2 runs (36 atoms, cell with vacuum): 14 min (6 k-points) and 26 min (4 k-points) on 16 vCPUs (AMD EPYC).", "Together these used 23 vCPU-hours.", "These runs were for 7 cuts of its faces together."]}}